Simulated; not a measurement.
{"formula": "C13H11CoNO6", "space_group": "P-1", "property": "electric field gradients and quadrupole couplings", "method": {"name": "r²SCAN+rVV10", "program": "dft", "known_error": "In our tests on 74 crystals, none a known magnet or with a U, 83 quadrupole couplings lay typically 10% from the measured ones, but small ones can be far off, and in four salts with nearly degenerate d orbitals Fe's Mössbauer splittings were mostly 1.6 to 3 times too large."}, "notes": ["The gradients are for atoms at rest. Vzz is the tensor's principal value of largest size. A coupling is the size of eQVzz/h, for the isotope's tabulated quadrupole moment Q (Stone, IAEA, INDC(NDS)-0833, 2021). A site's number counts its element's sites in the structure's order.", "The gradients are those of the magnetic state, whose order, uneven filling of the orbitals or slight distortion can give a site a gradient or an asymmetry that the structure's symmetry forbids. Where it makes a site's atoms differ, the largest is given. An NQR line leaves out the hyperfine field of that order, which would split it.", "Our tests had no ²H, and no ¹⁴N in a molecule. Where water or a CH₃, NH₃ or NH₄ group turns, a measured coupling is an average, and can be far smaller.", "The remaining notes are on the crystal's structure and ground state.", "Without a U, the gap in r²SCAN+rVV10 of a compound with moments on an open d shell can be several times too narrow.", "r²SCAN+rVV10 can choose the wrong magnetic order, or give one to a crystal that really has none."], "caution": "Some of these results are doubtful; see the notes after them.", "structure": {"cell": {"a": 7.066, "b": 10.108, "c": 9.887, "alpha": 112.49, "beta": 97.76, "gamma": 107.88}, "sites": [["N", "2i", 0.1391, 0.2308, 0.3157], ["H", "2i", 0.0448, 0.4117, 0.4031], ["H", "2i", 0.1415, 0.9961, 0.5914], ["H", "2i", 0.0911, 0.8752, 0.4226], ["H", "2i", 0.1078, 0.4144, 0.8258], ["H", "2i", 0.2552, 0.0598, 0.2468], ["H", "2i", 0.2828, 0.5305, 0.6637], ["H", "2i", 0.2899, 0.8936, 0.6755], ["H", "2i", 0.3972, 0.3426, 0.1848], ["H", "2i", 0.4684, 0.992, 0.832], ["H", "2i", 0.4504, 0.8027, 0.2632], ["H", "2i", 0.5088, 0.1646, 0.4975], ["Co", "2i", 0.0979, 0.8817, 0.882], ["C", "2i", 0.1523, 0.1892, 0.8957], ["C", "2i", 0.1502, 0.3614, 0.4306], ["C", "2i", 0.2005, 0.4598, 0.9422], ["C", "2i", 0.2202, 0.7193, 0.978], ["C", "2i", 0.241, 0.3605, -0.0037], ["C", "2i", 0.2681, 0.1644, 0.3422], ["C", "2i", 0.2857, 0.4275, 0.5746], ["C", "2i", 0.2741, 0.6188, 0.0392], ["C", "2i", 0.3641, 0.4214, 0.1452], ["C", "2i", 0.3919, 0.6787, 0.1894], ["C", "2i", 0.4083, 0.2232, 0.483], ["C", "2i", 0.4177, 0.3567, 0.6041], ["C", "2i", 0.4427, 0.5804, 0.2424], ["O", "2i", 0.107, 0.1387, 0.7547], ["O", "2i", 0.1096, 0.6602, 0.8429], ["O", "2i", 0.1274, 0.1037, 0.9667], ["O", "2i", 0.1893, 0.9229, 0.5228], ["O", "2i", 0.2777, 0.8656, 0.0627], ["O", "2i", 0.3367, 0.9011, 0.7772]], "relaxed_in": "r²SCAN+rVV10", "starting_structure": "a measured one from the Crystallography Open Database"}, "values": {"sites": {"N": {"Vzz_1e21_V_per_m2": -6.27, "asymmetry": 0.1, "isotope": "14N", "quadrupole_coupling_size_MHz": 3.1, "highest_NQR_line_MHz": 2.4}, "H1": {"Vzz_1e21_V_per_m2": 2.82, "asymmetry": 0.07, "isotope": "2H", "quadrupole_coupling_size_MHz": 0.195, "highest_NQR_line_MHz": 0.15}, "H2": {"Vzz_1e21_V_per_m2": 3.63, "asymmetry": 0.15, "isotope": "2H", "quadrupole_coupling_size_MHz": 0.251, "highest_NQR_line_MHz": 0.198}, "H3": {"Vzz_1e21_V_per_m2": 4.01, "asymmetry": 0.13, "isotope": "2H", "quadrupole_coupling_size_MHz": 0.277, "highest_NQR_line_MHz": 0.217}, "H4": {"Vzz_1e21_V_per_m2": 2.86, "asymmetry": 0.03, "isotope": "2H", "quadrupole_coupling_size_MHz": 0.198, "highest_NQR_line_MHz": 0.15}, "H5": {"Vzz_1e21_V_per_m2": 2.74, "asymmetry": 0.08, "isotope": "2H", "quadrupole_coupling_size_MHz": 0.189, "highest_NQR_line_MHz": 0.146}, "H6": {"Vzz_1e21_V_per_m2": 2.78, "asymmetry": 0.08, "isotope": "2H", "quadrupole_coupling_size_MHz": 0.192, "highest_NQR_line_MHz": 0.148}, "H7": {"Vzz_1e21_V_per_m2": 3.37, "asymmetry": 0.11, "isotope": "2H", "quadrupole_coupling_size_MHz": 0.233, "highest_NQR_line_MHz": 0.181}, "H8": {"Vzz_1e21_V_per_m2": 2.85, "asymmetry": 0.05, "isotope": "2H", "quadrupole_coupling_size_MHz": 0.197, "highest_NQR_line_MHz": 0.15}, "H9": {"Vzz_1e21_V_per_m2": 3.42, "asymmetry": 0.12, "isotope": "2H", "quadrupole_coupling_size_MHz": 0.236, "highest_NQR_line_MHz": 0.184}, "H10": {"Vzz_1e21_V_per_m2": 2.84, "asymmetry": 0.05, "isotope": "2H", "quadrupole_coupling_size_MHz": 0.196, "highest_NQR_line_MHz": 0.15}, "H11": {"Vzz_1e21_V_per_m2": 2.82, "asymmetry": 0.08, "isotope": "2H", "quadrupole_coupling_size_MHz": 0.195, "highest_NQR_line_MHz": 0.15}, "Co": {"Vzz_1e21_V_per_m2": -8.74, "asymmetry": 0.23, "Vzz_axis": "at 55° to its shortest bond (to O)", "isotope": "59Co", "quadrupole_coupling_size_MHz": 88.8, "highest_NQR_line_MHz": 18.9}, "C1": {"Vzz_1e21_V_per_m2": 3.68, "asymmetry": 0.51}, "C2": {"Vzz_1e21_V_per_m2": 3.04, "asymmetry": 0.86}, "C3": {"Vzz_1e21_V_per_m2": 3.68, "asymmetry": 0.06}, "C4": {"Vzz_1e21_V_per_m2": 3.59, "asymmetry": 0.46}, "C5": {"Vzz_1e21_V_per_m2": 2.38, "asymmetry": 0.47}, "C6": {"Vzz_1e21_V_per_m2": 3.26, "asymmetry": 0.85}, "C7": {"Vzz_1e21_V_per_m2": 2.78, "asymmetry": 0.11}, "C8": {"Vzz_1e21_V_per_m2": 2.17, "asymmetry": 0.53}, "C9": {"Vzz_1e21_V_per_m2": 3.5, "asymmetry": 0.02}, "C10": {"Vzz_1e21_V_per_m2": 3.34, "asymmetry": 0.04}, "C11": {"Vzz_1e21_V_per_m2": 2.89, "asymmetry": 0.08}, "C12": {"Vzz_1e21_V_per_m2": 3.61, "asymmetry": 0.24}, "C13": {"Vzz_1e21_V_per_m2": 2.42, "asymmetry": 0.38}, "O1": {"Vzz_1e21_V_per_m2": -14.4, "asymmetry": 0.32, "isotope": "17O", "quadrupole_coupling_size_MHz": 8.92, "highest_NQR_line_MHz": 2.62}, "O2": {"Vzz_1e21_V_per_m2": -10.6, "asymmetry": 0.59, "isotope": "17O", "quadrupole_coupling_size_MHz": 6.57, "highest_NQR_line_MHz": 1.86}, "O3": {"Vzz_1e21_V_per_m2": -11.3, "asymmetry": 0.94, "isotope": "17O", "quadrupole_coupling_size_MHz": 6.97, "highest_NQR_line_MHz": 1.86}, "O4": {"Vzz_1e21_V_per_m2": -15.0, "asymmetry": 0.76, "isotope": "17O", "quadrupole_coupling_size_MHz": 9.28, "highest_NQR_line_MHz": 2.55}, "O5": {"Vzz_1e21_V_per_m2": 9.72, "asymmetry": 0.92, "isotope": "17O", "quadrupole_coupling_size_MHz": 6.02, "highest_NQR_line_MHz": 1.61}, "O6": {"Vzz_1e21_V_per_m2": -13.2, "asymmetry": 0.75, "isotope": "17O", "quadrupole_coupling_size_MHz": 8.17, "highest_NQR_line_MHz": 2.25}}}, "ground_state": {"method": "r²SCAN+rVV10", "program": "dft", "energy_above_hull_meV_per_atom": 163, "magnetic_order": "ferromagnetic", "kind_of_order_is_decided_in_this_method": false}, "notes_on_the_results": {"notes": ["By Löwdin's projections, Co's d orbitals hold 7.27 electrons, and dxy + dx²−y² − (dxz + dyz)/2 − dz² is −0.40, with z along the axis of Vzz. These counts move charge from anions to cations, so they compare only between sites with like neighbours, and to about 0.03 electron. A positive imbalance makes Vzz more positive, but uneven p orbitals, which aren't counted, often outweigh it.", "Where the asymmetry is near 1, Vzz's sign and axis say little.", "The remaining notes are on the crystal's structure and ground state.", "Its volume ends 6% smaller than in the measured structure from which it began. The calculation leaves out thermal and zero-point expansion.", "The magnetic order is undecided, since the lowest states are too close to rank with confidence."]}, "run_times": {"this_property": ["r²SCAN+rVV10 single point with electric field gradients (64 atoms, 96 k-points, spin-polarised): 3.1 min on 16 vCPUs (AMD EPYC).", "r²SCAN+rVV10 single point (64 atoms, 96 k-points, spin-polarised): 4.4 min on 16 vCPUs (AMD EPYC).", "Together these used 2.0 vCPU-hours."]}}